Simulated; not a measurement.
{"formula": "NiSi", "space_group": "Pm-3m", "property": "optical response and colour of a metal", "method": {"name": "r²SCAN", "program": "dft", "known_error": "In our tests on 21 metals, its reflectance near 633 nm missed the measured one by 4 percentage points in the median, but by 19 to 28 in copper, TiN and AuAl₂, and in an earlier test by 38 in VN."}, "notes": ["The spectrum is that of independent particles, without local fields or spin–orbit coupling. The free electrons' damping isn't calculated, but taken as 0.1 eV. The transitions between bands are smeared by 0.1 eV, and their lifetimes, which would smooth peaks and dips, are left out.", "A reflectance is a flat surface's at normal incidence, and the colour is that of its mirror reflection in daylight. They and ε are means over polarisations. The film is free-standing and has that mean ε, and the sunlight is AM1.5G. The sphere is far smaller than the wavelength, and a value for a range is a mean over photon energy.", "The lowest plasmon is taken as the first energy at which ε₁ rises through zero with an ε₂ under 2, or under 5 if that zero is sharp. The strongest peak of energy loss can lie far higher. Over 8 eV ε₁ often grazes zero, so the plasmon can be many eV wide, and another zero could have counted. Its energy hasn't been tested against measurement."], "structure": {"cell": {"a": 2.8}, "sites": [["Ni", "1a", 0, 0, 0], ["Si", "1b", 0.5, 0.5, 0.5]], "relaxed_in": "r²SCAN", "starting_structure": "a calculated one from the Materials Cloud three-dimensional crystals database, as copied in the data set Massive Atomic Diversity"}, "values": {"unscreened_plasma_energy_of_free_electrons_eV": 5.89, "lowest_plasmon_eV": 21.98, "interband_onset_eV": null, "reflectance_percent": {"450 nm": 47, "550 nm": 67, "633 nm": 71, "650 nm": 72}, "permittivity_at_633_nm": {"ε1": -16, "ε2": 21}, "interband_ε2": {"0.5 eV": 24, "0.75 eV": 36, "1 eV": 52, "1.25 eV": 48, "1.5 eV": 39, "2 eV": 19, "3 eV": 10, "5 eV": 6.8}, "plasmonic_quality_−ε1/ε2_at_633_nm": 0.77, "colour_CIELAB": {"L*": 85, "a*": -2, "b*": 17, "C*": 17}, "sunlight_absorbed_by_an_opaque_piece_percent": 34, "daylight_through_a_10_nm_film_percent": 26, "absorption_of_a_small_sphere_in_water_um2_per_um3": {"400 to 700 nm": 20, "700 to 1350 nm": 3.2}, "mean_interband_ε2_from_800_to_2500_nm": 42}, "measured": ["Measured on NiSi (Pnma): plasma energy 3.8 eV (Drude fit to optical constants)."], "ground_state": {"method": "r²SCAN", "program": "dft", "energy_above_hull_meV_per_atom": 239, "magnetic_order": "none"}, "notes_on_the_results": {"notes": ["The mean ε₁ first rises through zero at 0.87 eV, but with an ε₂ of 49 that is too damped to count as a plasmon. The lowest zero that is sharp, or has little loss, is the plasmon at 21.98 eV.", "Up to 8 eV, the mean ε₂ of the transitions between bands has local peaks of 53 at 1.1 eV and 29 at 6.3 eV. It is already over 1 at 0.3 eV, the lowest energy that is looked at, so no onset is given. A clear window, in which it stays under 1 just above the plasmon, is looked for only where the plasmon lies under 5 eV.", "Between 0.5 and 5 eV, a small sphere of it in water absorbs with its most prominent peak at 4.00 eV, where its cross-section for each volume is 43 μm² per μm³ and ε is 0.90 + 7.4i. The sphere's plasmon needs ε₁ near −3.5 and a small ε₂.", "The remaining notes are on the crystal's structure and ground state.", "The crystal lies 239 meV per atom above another structure of this formula, a measured one (COD 2300558) in space group Pnma."]}, "run_times": {"this_property": ["r²SCAN single point with independent-particle optics (2 atoms, 2,916 k-points, 14 empty bands): 12 s on 4 vCPUs (AMD EPYC)."]}}